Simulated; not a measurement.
{"material": "amorphous Zr₄₅Ta₃₇Ti₁₈ oxide", "family": "amorphous high-κ oxides", "design": {"base": "Zr", "second": "Ta", "second_percent": 37, "third": "Ti", "third_percent": 18, "fourth": null, "fourth_percent": 0, "nitrogen": 0}, "nominal_atomic_percent": {"O": 68.6, "Ta": 11.62, "Ti": 5.65, "Zr": 14.13}, "method": "One cell of this glass, which learned potentials quenched from the melt and DFT then relaxed. One cell's values scatter about the glass's. Springs kept the hot anions from pairing. So fast a quench leaves more disorder than a real glass has, and the composition may really crystallise or unmix. VASP then calculated the cells in r²SCAN+rVV10 at one k-point, without spin. A cell counts as relaxed if no force is over 0.15 eV/Å. A learned potential proposes how the ions follow a strain or a field, and directions in which it slides are pinned. That can leave one cell's modulus a fifth too high. The moduli are Voigt's averages, an upper bound. Neighbours are counted within 1.32 times the cation's usual distance to its three nearest anions, and their means are over the cations. The mean bond length averages each kind of bond's median. The formation energy is from the elements' crystals and molecules, whose runs had their own cutoff and k-meshes, with no correction. The electrons' responses are plain r²SCAN's. The spectrum is of independent electrons on a finer mesh, with the empty bands raised by HSE06's shift. Tauc's line is fitted where α is 30,000 to 200,000 per cm, and no gap is given where it ends well below the cells' lowest transitions. The index is at 633 nm, from ε∞ in a finite field, with that spectrum's dispersion.", "check_against_measurements": {"summary": "Against measurements on dense films and bulk glasses of oxides and oxynitrides, this method's mean error, and its root-mean-square error in a change, were: density 1% low and 5% (45 cases); Young's modulus 18% low and 21% (29 cases); index 1% high and 3% (34 cases); dielectric constant κ 3% low and 37% (76 cases); Tauc gap 13% low and 23% (31 cases, and 1 with no value). Over amorphous materials of all sorts, they were 1% high and 2% for 50 bond lengths, and 1% high and 13% for 53 coordination numbers. No formation energy or thermal conductivity was compared.", "properties": {"density": {"bar": "met", "least_change_taken_as_resolved": "12%"}, "Young's modulus": {"bar": "missed, with an error in a change of 21% (23% among films), against a bar of 11% and 64% for predicting no change", "least_change_taken_as_resolved": "26%"}, "refractive index": {"bar": "missed, with an error in a change of 4.1% among films, against a bar of 3.5% and 19% for predicting no change", "least_change_taken_as_resolved": "7%"}, "dielectric constant κ": {"bar": "missed, with an error in a change of 37% (45% among films), against a bar of 15% and 90% for predicting no change", "least_change_taken_as_resolved": "57%"}, "Tauc gap": {"bar": "missed, with an error in a change of 23%, against a bar of 9% and 39% for predicting no change", "least_change_taken_as_resolved": "26%"}, "mean bond length": {"bar": "missed, with an error in a change of 2.7% among films, against a bar of 2% and 22% for predicting no change", "least_change_taken_as_resolved": "4%"}, "mean coordination number": {"bar": "missed, with an error in a change of 13% (15% among films), against a bar of 10% and 69% for predicting no change", "least_change_taken_as_resolved": "17%"}}}, "known_limit": "In the comparison with measurements, five of nine films with much La or Zr had a calculated κ of 1.6 to 1.8 times the measured one, though two of LaLuO₃ had a third too little. So a rise in κ that comes from adding either may not be real.", "atoms_in_the_cell": {"O": 70, "Ta": 12, "Ti": 6, "Zr": 14}, "density_g_per_cm3": 6.231, "youngs_modulus_gpa": 110.553, "mean_coordination": 6.094, "mean_bond_length_angstrom": 2.055, "formation_energy_ev_per_atom": -3.325, "bulk_modulus_gpa": 93.752, "shear_modulus_gpa": 42.407, "failures": [], "structure_from_the_learned_potential": {"cubic_cell_side_angstrom": 10.957, "positions_angstrom": {"O": [[0.875, 2.667, 5.46], [1.145, 10.468, 3.886], [10.119, 0.1, 9.578], [2.747, 4.645, 3.919], [9.192, 6.224, 3.628], [7.968, 1.568, 0.475], [2.477, 7.828, 4.353], [6.55, 10.776, 6.28], [5.526, 2.13, 8.313], [8.903, 6.933, 6.182], [7.534, 3.435, 9.871], [0.623, 5.557, 5.719], [5.842, 10.389, 0.673], [3.404, 8.533, 0.328], [9.577, 6.238, 8.834], [5.695, 5.453, 4.533], [5.282, 1.483, 4.523], [7.216, 5.881, 9.547], [3.091, 5.999, 6.151], [1.132, 6.793, 8.043], [6.584, 1.968, 2.471], [7.025, 10.893, 9.44], [4.283, 3.279, 1.694], [3.497, 7.757, 8.158], [1.889, 9.574, 6.34], [0.22, 1.944, 10.915], [5.12, 4.452, 10.595], [8.671, 9.425, 7.53], [1.396, 1.048, 8.237], [0.742, 7.604, 0.121], [5.022, 1.688, 0.011], [9.4, 4.112, 6.111], [9.338, 6.356, 0.821], [9.985, 8.724, 2.714], [4.069, 6.245, 1.954], [8.129, 1.593, 5.034], [7.159, 5.531, 7.165], [2.07, 2.002, 2.15], [8.627, 8.286, 9.918], [4.537, 9.467, 5.784], [1.815, 4.277, 0.955], [7.25, 7.546, 4.274], [8.569, 1.481, 7.881], [6.305, 3.253, 6.127], [8.086, 3.903, 3.806], [4.475, 4.988, 8.141], [6.377, 10.121, 3.17], [4.802, 8.286, 3.655], [10.216, 0.613, 5.801], [4.412, 10.642, 8.278], [10.666, 1.646, 2.795], [7.498, 4.719, 1.311], [2.683, 0.676, 10.925], [9.795, 3.903, 0.741], [3.5, 3.128, 6.296], [6.173, 8.438, 8.976], [3.03, 0.68, 5.463], [9.885, 3.819, 9.101], [8.387, 9.839, 0.836], [1.557, 9.492, 9.418], [0.281, 10.259, 0.939], [2.887, 5.963, 10.123], [6.363, 7.919, 0.696], [8.847, 0.123, 2.973], [1.644, 4.32, 7.767], [6.3, 8.013, 6.586], [3.742, 10.655, 2.501], [10.834, 8.326, 5.327], [8.33, 9.614, 4.967], [10.618, 4.038, 3.081]], "Ta": [[10.726, 10.67, 2.664], [3.638, 4.909, 0.729], [9.277, 7.995, 4.45], [4.873, 8.882, 7.658], [8.452, 0.069, 6.643], [2.109, 4.19, 5.607], [7.385, 0.25, 1.861], [6.364, 9.157, 4.853], [0.476, 3.047, 1.538], [8.778, 5.115, 10.258], [1.002, 0.245, 9.907], [3.608, 1.311, 1.44]], "Ti": [[6.713, 2.56, 4.467], [9.065, 4.917, 2.315], [2.856, 5.689, 8.21], [5.471, 0.705, 9.461], [7.091, 9.184, 10.536], [2.203, 7.904, 10.119]], "Zr": [[3.983, 6.266, 4.099], [9.91, 8.308, 0.562], [6.218, 4.193, 8.317], [4.9, 8.786, 1.635], [9.858, 2.728, 4.739], [4.702, 1.56, 6.381], [7.933, 7.432, 8.022], [7.608, 5.501, 5.207], [9.184, 1.9, 9.772], [1.508, 7.566, 6.183], [3.063, 9.791, 4.365], [6.386, 3.157, 0.749], [1.22, 0.543, 6.318], [10.649, 5.082, 7.517]]}}, "structure_relaxed_by_dft": {"cubic_cell_side_angstrom": 10.897, "positions_angstrom": {"O": [[0.847, 2.63, 5.374], [1.124, 10.455, 3.916], [10.054, 0.089, 9.544], [2.75, 4.599, 3.87], [9.17, 6.19, 3.618], [7.927, 1.583, 0.517], [2.473, 7.759, 4.31], [6.46, 10.728, 6.25], [5.454, 2.11, 8.328], [8.935, 6.871, 6.18], [7.503, 3.418, 9.834], [0.634, 5.539, 5.653], [5.792, 10.32, 0.668], [3.449, 8.481, 0.227], [9.53, 6.242, 8.801], [5.721, 5.2, 4.404], [5.196, 1.524, 4.499], [7.166, 5.867, 9.502], [3.115, 5.939, 6.102], [1.119, 6.736, 8.008], [6.484, 1.95, 2.477], [6.973, 10.855, 9.392], [4.262, 3.303, 1.711], [3.443, 7.689, 8.096], [1.887, 9.519, 6.331], [0.242, 1.949, 10.833], [5.112, 4.428, 10.519], [8.604, 9.393, 7.485], [1.366, 1.064, 8.158], [0.78, 7.555, 0.138], [5.025, 1.699, 0.057], [9.325, 4.096, 6.028], [9.338, 6.338, 0.816], [9.94, 8.684, 2.709], [4.067, 6.271, 1.933], [7.982, 1.624, 5.012], [7.097, 5.53, 7.107], [2.066, 1.978, 2.154], [8.595, 8.263, 9.871], [4.495, 9.395, 5.751], [1.825, 4.263, 0.919], [7.216, 7.436, 4.314], [8.522, 1.501, 7.848], [6.258, 3.212, 6.194], [8.082, 3.85, 3.718], [4.441, 4.912, 8.088], [6.316, 10.057, 3.167], [4.824, 8.171, 3.665], [10.102, 0.632, 5.718], [4.348, 10.611, 8.195], [10.584, 1.658, 2.764], [7.476, 4.754, 1.264], [2.703, 0.688, 10.854], [9.734, 3.866, 0.725], [3.453, 3.075, 6.27], [6.105, 8.404, 8.967], [3.016, 0.656, 5.432], [9.824, 3.823, 9.032], [8.356, 9.819, 0.843], [1.552, 9.446, 9.332], [0.314, 10.219, 0.945], [2.887, 5.922, 10.045], [6.388, 7.868, 0.744], [8.788, 0.153, 2.998], [1.601, 4.271, 7.686], [6.268, 7.99, 6.585], [3.7, 10.542, 2.474], [10.806, 8.321, 5.307], [8.267, 9.552, 4.942], [10.61, 4.058, 3.045]], "Ta": [[10.657, 10.614, 2.664], [3.638, 4.913, 0.712], [9.248, 7.951, 4.457], [4.822, 8.836, 7.629], [8.363, 0.105, 6.601], [2.074, 4.135, 5.553], [7.32, 0.261, 1.881], [6.316, 9.069, 4.833], [0.503, 3.045, 1.527], [8.729, 5.102, 10.211], [1.006, 0.26, 9.835], [3.626, 1.299, 1.455]], "Ti": [[6.572, 2.642, 4.461], [9.047, 4.916, 2.289], [2.831, 5.609, 8.142], [5.391, 0.68, 9.45], [7.063, 9.145, 10.489], [2.195, 7.85, 10.015]], "Zr": [[4.021, 6.166, 4.088], [9.89, 8.294, 0.555], [6.194, 4.159, 8.278], [4.866, 8.676, 1.629], [9.756, 2.668, 4.649], [4.669, 1.514, 6.399], [7.897, 7.405, 7.992], [7.633, 5.43, 5.181], [9.138, 1.904, 9.747], [1.534, 7.527, 6.147], [3.033, 9.728, 4.335], [6.363, 3.169, 0.776], [1.184, 0.534, 6.241], [10.554, 5.091, 7.454]]}}, "run_times": ["melt and quench on the learned potential PET-MAD-S 1.6 (with VASP's single points, to correct its pressure), 6 runs (102 atoms): 5,023 to 6,308 s each on 4 vCPUs (Intel Xeon).", "r²SCAN+rVV10 relaxation in VASP, 6 runs (102 atoms): 564 to 2,060 s each on 16 vCPUs (AMD EPYC).", "r²SCAN response to a field in VASP, 4 runs (102 atoms): 2,220 to 3,592 s each on 16 vCPUs (AMD EPYC).", "r²SCAN+rVV10 force constants in VASP, 4 runs (102 atoms): 795 to 1,128 s each on 16 vCPUs (AMD EPYC).", "r²SCAN+rVV10 elastic constants in VASP, 6 runs (102 atoms): 993 to 1,865 s each on 16 vCPUs (AMD EPYC).", "HSE06 levels in VASP, 4 runs (102 atoms): 185 to 351 s each on 16 vCPUs (AMD EPYC, Intel Xeon).", "r²SCAN optical spectrum in VASP, 4 runs (102 atoms): 803 to 1,073 s each on 16 vCPUs (AMD EPYC, Intel Xeon)."]}